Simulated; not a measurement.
{"formula": "TlDySiS4", "space_group": "P2_1/m", "property": "Bader charges", "method": {"name": "r²SCAN+rVV10, with Bader's analysis of the density", "program": "our DFT code", "known_error": "In our tests on ten compounds of lanthanides with 4f in the core, our DFT code's charge on the lanthanide was 0.03 to 0.08 e higher than VASP's, and no other element's differed by more."}, "notes": ["A Bader charge is not an oxidation state: in a salt it's usually smaller, and in an alloy it also counts how the atoms share the space.", "Our own script averages the atoms' charges, and gives any maximum of the density on a bond between two like atoms of a non-metal or metalloid to those atoms.", "The values leave out spin–orbit coupling.", "The remaining notes are on the crystal's structure and ground state.", "Dy is calculated as trivalent, with its 4f electrons held in the core, so their moment and levels are left out. Its PAW file is pslibrary's, regenerated with an added f projector that was set by agreement with VASP.", "The gap in r²SCAN+rVV10 is usually too narrow, but the 4f levels that are left out, above all Pr's and Tb's, can really lie inside a wide gap, and make the real one narrower still.", "With spin–orbit coupling a gap in r²SCAN+rVV10 is usually too narrow, so it needn't be nearer the real one than the gap without.", "The ground state's values with spin–orbit coupling are our DFT code's without it, plus the changes that VASP finds in r²SCAN, since our DFT code can't add it with our PAW files that hold 4f electrons in the core."], "caution": "The crystal's structure or ground state is in some doubt; see the notes after the results.", "values": {"mean_charges_e": {"Tl": 0.71, "Dy": 1.98, "Si": 2.71, "S": -1.35}, "mean_basin_volumes_Å3": {"Tl": 30.1, "Dy": 15.8, "Si": 5.3, "S": 29.0}}, "structure": {"cell": {"a": 6.325, "b": 6.492, "c": 8.582, "beta": 108.25}, "sites": [["Tl", "2e", 0.2415, 0.25, 0.4348], ["Dy", "2e", 0.2691, 0.25, 0.9473], ["Si", "2e", 0.7176, 0.25, 0.8227], ["S", "2e", 0.9192, 0.25, 0.0719], ["S", "2e", 0.9109, 0.25, 0.664], ["S", "4f", 0.5053, 0.0034, 0.2139]], "relaxed_in": "r²SCAN+rVV10", "starting_structure": "a calculated one from the Alexandria database"}, "ground_state": {"method": "r²SCAN+rVV10", "program": "our DFT code", "energy_above_hull_meV_per_atom": 0, "magnetic_order_without_4f_moments": "none"}, "notes_on_the_results": {"notes": ["The remaining notes are on the crystal's structure and ground state.", "The ground state's band edges weren't searched for again with spin–orbit coupling, so its gap with that may be too wide."]}, "run_times": {"this_property": ["Our DFT code, r²SCAN+rVV10 single point with Bader charges (14 atoms, 120 k-points): 8 s on 16 vCPUs (AMD EPYC)."]}}